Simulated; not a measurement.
{"formula": "TmInSnBr6", "space_group": "P312", "property": "relaxed structure and formation energy", "method": {"name": "r²SCAN+rVV10", "program": "our DFT code"}, "notes": ["A learned potential took the relaxation's first steps, and DFT finished it. No distortion of lower symmetry was looked for, except any that an order of spins or orbitals brings, so the crystal may be unstable against one.", "The values with spin–orbit coupling rest on a further run, with no atom moved. All the others leave it out.", "The hull is built from a list of measured and predicted phases of these elements, in the same method. Most of those were relaxed by a learned potential and then loosely by DFT, which in a few left the potential's cell as it was.", "Our list of phases has no other structure of this formula, so none was compared.", "Tm is calculated as trivalent, with its 4f electrons held in the core, so their moment and levels are left out. Its PAW file is pslibrary's, regenerated with an added f projector that was set by agreement with VASP.", "Holding 4f in the core leaves false steps in formation energy from one lanthanide to the next. The energy above the hull mostly cancels these steps. A frozen 4f shell overstates the lanthanides' contraction. In our r²SCAN tests against measured cells, insulators' volumes were typically 2% too large with Pr or Nd and 1 to 2% too small with Dy to Tm, against 0.5% too large with Y, La or Lu. Tm's empty 4f level may really lie below the conduction band, and narrow the gap.", "The gap in r²SCAN+rVV10 is usually too narrow, unless a real 4f level lies inside it.", "With spin–orbit coupling a gap in r²SCAN+rVV10 is usually too narrow, so it needn't be nearer the real one than the gap without.", "Its values with spin–orbit coupling are our DFT code's without it, plus the changes that VASP finds in r²SCAN, since our DFT code can't add it with our PAW files that hold 4f electrons in the core."], "values": {"formation_energy_eV_per_atom": -1.354, "energy_above_hull_meV_per_atom": 38, "band_gap_eV": 3.06, "gap_is_direct": false, "least_direct_gap_eV": 3.11, "density_g_per_cm3": 4.56, "volume_Å3_per_atom": 35.66, "magnetic_order_without_4f_moments": "none", "formation_energy_with_spin_orbit_eV_per_atom": -1.345, "band_gap_with_spin_orbit_eV": 2.94, "least_direct_gap_with_spin_orbit_eV": 3.05, "dimensions_of_bonding": 3, "is_polar": false, "nearest_neighbours_Å": {"Tm–Br": 2.76, "Sn–Br": 2.96, "In–Br": 3.24}, "neighbours": {"Tm": "6 Br at 2.76 Å [TmBr₆ octahedron, angles 87 to 95°]", "In": "6 Br at 3.24 Å [InBr₆ octahedron, angles 83 to 93°]", "Sn": "6 Br at 2.96 Å [SnBr₆ octahedron, angles 79 to 95°]", "Br": "1 Tm at 2.76 Å, 1 Sn at 2.96 Å and 1 In at 3.24 Å"}, "lowest_mixture_of_other_formulas": [{"formula": "InBr3", "space_group": "C2/m", "share_of_atoms": 0.444, "formation_energy_eV_per_atom": -1.007, "structure_is_from": "the Materials Project"}, {"formula": "TmBr3", "space_group": "C2/m", "share_of_atoms": 0.444, "formation_energy_eV_per_atom": -2.126, "structure_is_by_analogy": true}, {"formula": "Sn", "share_of_atoms": 0.111}], "energy_above_that_mixture_meV_per_atom": 38}, "structure": {"cell": {"a": 7.421, "c": 6.728}, "sites": [["Tm", "1a", 0, 0, 0], ["In", "1d", "1/3", "2/3", 0.5], ["Sn", "1e", "2/3", "1/3", 0], ["Br", "6l", 0.3121, 0.0225, 0.2392]], "relaxed_in": "r²SCAN+rVV10", "before_relaxation": {"source": "a calculated one from the Alexandria database", "space_group": "P312", "cell": {"a": 7.505, "c": 7.125}, "sites": [["Tm", "1a", 0, 0, 0], ["In", "1d", "1/3", "2/3", 0.5], ["Sn", "1e", "2/3", "1/3", 0], ["Br", "6l", 0.3112, 0.019, 0.2267]]}}, "notes_on_the_results": {"notes": ["Through its 6 Br, Tm shares edges with 3 Sn, and corners with 6 In. Through its 6 Br, In shares corners with 6 Tm and 6 Sn. Through its 6 Br, Sn shares edges with 3 Tm, and corners with 6 In.", "The formation energy is relative to hcp Tm (taken without spin, though weak 5d moments would lower that metal by about 25 meV per atom in r²SCAN with 4f frozen), fcc In, grey Sn and solid Br₂.", "No moments survive from a start with parallel spins.", "The band gap is indirect, from Γ to K. The least direct gap lies at Γ.", "In VASP's r²SCAN, the gap with spin–orbit coupling is 2.99 eV, against 3.11 eV without it. Its band edges weren't searched for again with spin–orbit coupling, so its gap with that may be too wide."], "on_the_method": {"known_error": "On compounds with a large volume per atom in our tests, it missed measured formation enthalpies by 0.06 eV per atom and volumes by 1.7% on average. Its competing phases and elements may have used any of our builds. Put on one zero, their energies agreed within 0.13 meV per atom in nine of ten, but about one magnetic run in fifty ended in another state."}}, "run_times": {"relaxation_and_ground_state": ["The learned potential PET-OMat, first guess at the structure, which DFT may not use (9 atoms): 6 s on 4 vCPUs (Intel Xeon).", "Our DFT code, r²SCAN+rVV10 single point (9 atoms, 36 k-points, spin-polarised): 22 s on 4 vCPUs (Intel Xeon).", "Our DFT code, r²SCAN+rVV10 relaxation (9 atoms, 36 k-points, 6 steps): 31 s on 4 vCPUs (Intel Xeon).", "Our DFT code, r²SCAN+rVV10 relaxation (9 atoms, 150 k-points, 2 steps): 7 s on 16 vCPUs (Intel Xeon).", "Our DFT code, r²SCAN+rVV10 single point with band energies, 2 runs (9 atoms, 36 k-points): 17 s (bands at 16 k-points) and 27 s (bands at 34 k-points) on 4 vCPUs (Intel Xeon)."]}}